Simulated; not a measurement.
{"property": "hyperfine couplings of a paramagnetic defect, as ESR and ENDOR would see them", "host": "β-Ga₂O₃", "formula": "Ga2O3", "defect": "Be on a site of Ga next to Fe on a site of Ga", "symbol": "Be_Ga–Fe_Ga", "charge": 0, "spin_S": "2", "lies_on": "site 1 of Ga's 2 kinds (4 O at a mean 1.84 Å in the crystal) and site 2 of Ga's 2 kinds (6 O at a mean 2.00 Å in the crystal)", "method": "Every coupling is calculated by DFT, and not measured, in the plane-wave PAW program VASP 6.6.1 (a patched build), with the tensors as in Szász, Hornos, Marsman and Gali (Phys. Rev. B 88, 075202). Each is under its method's name: the screened hybrid HSE06; DD-PBE0, an unscreened hybrid with a share of 1/ε∞ = 0.265 of exact exchange (with ε∞ from r²SCAN in our DFT code); the meta-GGA r²SCAN; or the GGA PBEsol. With less exact exchange a trapped carrier tends to spread further. The cell has 170 sites, on r²SCAN's lattice from our DFT code, with the Γ point alone, a cutoff of 405 eV and the PAW files Be_sv, Fe_pv, Ga_d_GW and O. The starting structure and the spin came from an earlier search over sites, shapes and spins, in r²SCAN and HSE06 in our DFT code. HSE06 relaxed it at that spin, aiming at forces under 0.05 eV/Å. Each method was then made self-consistent at that one structure and spin, from HSE06's orbitals. The contact term includes VASP's perturbative term for the core's polarisation at Fe and O, which VASP finds with a GGA's potential in every method. It leaves out the frozen core's polarisation at Ga. No zero-field splitting is given, since this method can't give one for spins on heavier atoms or on separate anions. The calculation is scalar-relativistic, with no spin–orbit coupling, and so has no g shift and no orbital term. It has no vibrations either. Nuclear spins, moments and abundances are from EasySpin's table, after Stone (IAEA INDC(NDS)-0658 and 0650).", "lab_check": "For transition-metal guests' own nuclei, the method missed its check against 28 measured couplings: HSE06's median error in a coupling's size was 39%, with 8 within 30%. DD-PBE0's was 39%, r²SCAN's 51% and PBEsol's 48%. Even the 16 d³ and d⁵ ions of V to Fe, which have little orbital moment, were all too small in size in HSE06, by 30 to 57%. The 5 d⁷ and d⁸ ions of Co, Ni and Cu, whose orbital term is left out, were all too large, by 15 to 216%. For nuclei other than transition-metal guests' own, the method passed its check against 73 measured couplings of 45 centres: HSE06's median error in a coupling's size was 7%, with 65 within 30%. DD-PBE0's was 7%, r²SCAN's 10% and PBEsol's 19%. HSE06's median error in 16 measured quadrupole couplings' sizes was 8%, and 58 of 71 centres had the point group of their source's model. Signs weren't checked, and many of the measured values were read from abstracts or from others' tables. Another 8 measured centres have no finished calculation.", "known_error": "In tests in HSE06 on a few centres, the largest coupling of the atom with the most spin changed by up to 7% in a cell twice as large (5 centres, in SiC, AlN, Si₃N₄ and HfO₂), by up to 3% with a higher cutoff and finer grids (9 centres), and by under 1% when relaxed further (10). In the first two of those tests, weaker couplings changed by up to 11% and 6%. All of those were at the Γ point. For five more centres in smaller cells of InGaZnO₄, In₂O₃ and ZnO, three of them at a mean-value point, the higher cutoff and finer grids changed none by over 4%. In narrower gaps the spin reaches further, and the errors are larger: for Se⁺ in Si, in PBEsol, 512 sites on a mesh changed the nearest Si's coupling by about 20%, and a weaker one by over a factor of two. Each PAW file was tested on a few small radicals or free ions, against all-electron X2C in PySCF in the same functional, with the coupling's operator by our own code. Each isotope below has VASP's error in a for the worst test with s-like spin, and for the worst with pure p or d spin, whose a comes from polarisation alone, where there was such a test. Those errors are percentages of the all-electron HSE06 value, and a positive one lies on the side away from zero. With p or d spin, much of r²SCAN's and PBEsol's difference from HSE06 in a is this error in the core's treatment, so b and the atoms' spins compare the functionals more fairly. The field gradients weren't tested in that way. Quadrupole couplings of B, Zn, Ga, Ge and In may be somewhat off. Searching 61 defects again, with three times the random moves, found a lower state at 7 of their 183 stable charges (4%).", "definitions": "Couplings are for H = S·A·I, with the state's whole spin S, and include the sign of the isotope's magnetic moment. The isotropic part a is the contact term. The axial part b is half of the dipolar principal value of largest size, so an axial tensor has a + 2b along its axis and a − b across it. At g = 2, 28.0 MHz splits a line by 1 mT. Vzz is the electric field gradient's principal value of largest size, and η is |Vxx − Vyy|/|Vzz|. In the methods other than HSE06, b and Vzz are from the principal values whose axes lie nearest to HSE06's. An atom's spin is the net spin, in electrons, of all the space that is nearer to it than to any other atom, so a vacancy's is shared among its neighbours. The parts by angular momentum are those within its PAW sphere, which misses much of a diffuse orbital and can take in some of a neighbour's. Places are in Å from the defect's middle. They and the axes are in the Cartesian frame of the primitive cell below. A small v is a vacancy.", "notes": ["Another state, with S = 3, was relaxed too, and in HSE06 lies 0.08 eV above this one, which is too close to tell which is the ground state.", "Spin lies in the d shell of Fe. Except in high-spin d⁵ and octahedral d³, the missing orbital term can change its couplings by up to a factor of three, or even their sign.", "The quadrupole coupling of Be may be somewhat too large, through its PAW file.", "In r²SCAN the a of Be is a little rough. "], "structure_in_HSE06": {"in_words": "One Fe lies on a 6-fold site of Ga, with 6 O at 1.70 to 2.09 Å. One Be lies 0.48 Å from a 4-fold site of Ga, with 3 O at 1.57 to 1.61 Å. Those two atoms are 3.71 Å apart.", "atoms_as_element_x_y_z_spin": ["Fe -0.13 0.73 -1.70 3.57", "Be 0.13 -0.73 1.70 0.00", "O 0.93 0.61 1.58 0.00", "O 0.91 -2.10 1.54 0.00", "O -1.25 -0.75 2.53 0.00", "O -0.42 -0.58 -0.66 0.07", "O 1.79 0.76 -1.39 0.08", "O -0.46 2.25 -0.52 0.13", "O 0.04 2.22 -3.06 0.00", "O -2.03 0.76 -2.39 0.05", "O 0.04 -0.77 -3.15 0.05"]}, "spin_on_all_atoms_by_element": {"HSE06": {"Be": 0.0, "Fe": 3.57, "Ga": 0.03, "O": 0.4}, "DD-PBE0": {"Be": 0.0, "Fe": 3.59, "Ga": 0.03, "O": 0.37}, "r²SCAN": {"Be": 0.0, "Fe": 3.35, "Ga": 0.04, "O": 0.61}, "PBEsol": {"Be": 0.0, "Fe": 3.12, "Ga": 0.05, "O": 0.82}}, "isotopes": {"⁵⁷Fe": {"I": "1/2", "γ/2π_MHz/T": 1.379, "natural_abundance_percent": 2.119, "tests_on_radicals": {"with pure d spin": {"all_electron_a_in_HSE06_MHz": -40.0, "VASP's_error_percent": {"HSE06": -3, "r²SCAN": 23, "PBEsol": 2}}}}, "⁹Be": {"I": "3/2", "γ/2π_MHz/T": -5.983, "Q_barn": 0.0529, "natural_abundance_percent": 100.0, "tests_on_radicals": {"with s-like spin": {"all_electron_a_in_HSE06_MHz": -180, "VASP's_error_percent": {"HSE06": 0, "r²SCAN": -8, "PBEsol": 1}}, "VASP's_error_in_b_in_HSE06_percent": -4}}, "¹⁷O": {"I": "5/2", "γ/2π_MHz/T": -5.774, "Q_barn": -0.0256, "natural_abundance_percent": 0.038, "tests_on_radicals": {"with s-like spin": {"all_electron_a_in_HSE06_MHz": -275, "VASP's_error_percent": {"HSE06": 3, "r²SCAN": 15, "PBEsol": 6}}, "with pure p spin": {"all_electron_a_in_HSE06_MHz": -58.8, "VASP's_error_percent": {"HSE06": 5, "r²SCAN": 69, "PBEsol": 19}}, "VASP's_error_in_b_in_HSE06_percent": 2}}, "⁶⁹Ga": {"I": "3/2", "γ/2π_MHz/T": 10.248, "Q_barn": 0.171, "natural_abundance_percent": 60.108, "tests_on_radicals": {"with s-like spin": {"all_electron_a_in_HSE06_MHz": 1783, "VASP's_error_percent": {"HSE06": -1, "r²SCAN": -3, "PBEsol": 0}}, "with pure p spin": {"all_electron_a_in_HSE06_MHz": -310, "VASP's_error_percent": {"HSE06": 22, "r²SCAN": 31, "PBEsol": 5}}, "VASP's_error_in_b_in_HSE06_percent": -2}}}, "about_the_shells": "No symmetry was imposed on the runs. The approximate point group has those of the crystal's operations that keep the nearby atoms within 0.07 Å (0.2 Å in a flexible network, if its bonds match), and the main spins and their couplings within 15%, in HSE06 or on a mesh if one was run. Spins and tensors are averaged over it, since the supercell and its k-point often have less symmetry than the defect. Where they split like nuclei by more than that, the group found is too low. A shell is the nuclei of one element that lie about as far from the defect's middle and whose principal values match within about 5% of the largest, by symmetry or by chance. Its values are their mean, and its place, neighbours and axis are those of one of them. Only the defect's own atoms, those with the most spin and the most strongly coupled are given, and none that lies nearly as close to the defect's image in the next cell. The values are for one frozen structure, whose spin can be gathered on fewer atoms than ESR finds. A real centre that hops or tunnels between like distortions shows their average, and one on another of the host's sites may differ.", "approximate_point_group": "C1", "shells": [{"nucleus": "⁵⁷Fe", "count": 1, "role": "the defect's own and the one with the most spin in HSE06", "place_Å": "-0.13 0.73 -1.70", "neighbours": "6 O at 1.70 to 2.09 Å", "spin_on_each_atom": {"HSE06": 3.566, "DD-PBE0": 3.594, "r²SCAN": 3.353, "PBEsol": 3.124}, "spin_in_its_sphere_in_HSE06": {"s": 0.01, "p": 0.011, "d": 3.502}, "isotropic_a_MHz": {"HSE06": -20.1, "DD-PBE0": -20.6, "r²SCAN": -15.6, "PBEsol": -15.2}, "core's_part_of_a_in_HSE06_MHz": -30.6, "axial_b_MHz": {"HSE06": -4.33, "DD-PBE0": -4.28, "r²SCAN": -4.56, "PBEsol": -4.74}, "principal_values_in_HSE06_MHz": [-28.7, -16.7, -14.8], "axis_of_b_in_HSE06": "0.16 0.76 -0.63"}, {"nucleus": "⁹Be", "count": 1, "role": "the defect's own", "place_Å": "0.13 -0.73 1.70", "from_the_nearest_atom_with_the_most_spin_Å": 3.71, "neighbours": "3 O at 1.57 to 1.61 Å", "spin_on_each_atom": {"HSE06": 0.002, "DD-PBE0": 0.002, "r²SCAN": 0.002, "PBEsol": 0.003}, "isotropic_a_MHz": {"HSE06": -0.03, "DD-PBE0": -0.03, "r²SCAN": 0.03, "PBEsol": 0.01}, "axial_b_MHz": {"HSE06": -0.22, "DD-PBE0": -0.21, "r²SCAN": -0.23, "PBEsol": -0.23}, "principal_values_in_HSE06_MHz": [-0.46, 0.2, 0.18], "axis_of_b_in_HSE06": "0.07 -0.38 0.92", "quadrupole_coupling_eQVzz/h_MHz": {"HSE06": 1.93, "DD-PBE0": 1.93, "r²SCAN": 1.83, "PBEsol": 1.83}, "η_in_HSE06": 0.06}, {"nucleus": "¹⁷O", "count": 1, "place_Å": "-0.42 -0.58 -0.66", "from_the_nearest_atom_with_the_most_spin_Å": 1.7, "neighbours": "1 Fe at 1.70 Å and 1 Ga at 2.03 Å", "spin_on_each_atom": {"HSE06": 0.073, "DD-PBE0": 0.05, "r²SCAN": 0.199, "PBEsol": 0.306}, "spin_in_its_sphere_in_HSE06": {"s": 0.004, "p": 0.053}, "isotropic_a_MHz": {"HSE06": -9.45, "DD-PBE0": -9.68, "r²SCAN": -10.7, "PBEsol": -5.55}, "core's_part_of_a_in_HSE06_MHz": 2.79, "axial_b_MHz": {"HSE06": 13.0, "DD-PBE0": 13.4, "r²SCAN": 10.5, "PBEsol": 9.45}, "principal_values_in_HSE06_MHz": [-27.9, -17.0, 16.6], "axis_of_b_in_HSE06": "0.23 0.78 -0.59", "quadrupole_coupling_eQVzz/h_MHz": {"HSE06": -7.73, "DD-PBE0": -8.05, "r²SCAN": -5.85, "PBEsol": -4.17}, "η_in_HSE06": 0.37}, {"nucleus": "¹⁷O", "count": 1, "place_Å": "-0.46 2.25 -0.52", "from_the_nearest_atom_with_the_most_spin_Å": 1.95, "neighbours": "2 Ga at 1.84 to 1.95 Å and 1 Fe at 1.95 Å", "spin_on_each_atom": {"HSE06": 0.125, "DD-PBE0": 0.123, "r²SCAN": 0.146, "PBEsol": 0.168}, "spin_in_its_sphere_in_HSE06": {"s": 0.008, "p": 0.1}, "isotropic_a_MHz": {"HSE06": -16.0, "DD-PBE0": -16.1, "r²SCAN": -18.6, "PBEsol": -15.9}, "core's_part_of_a_in_HSE06_MHz": 4.16, "axial_b_MHz": {"HSE06": -2.62, "DD-PBE0": -2.64, "r²SCAN": -2.53, "PBEsol": -2.15}, "principal_values_in_HSE06_MHz": [-21.3, -15.8, -11.0], "quadrupole_coupling_eQVzz/h_MHz": {"HSE06": 4.71, "DD-PBE0": 4.72, "r²SCAN": 4.36, "PBEsol": 4.1}, "η_in_HSE06": 0.34}, {"nucleus": "¹⁷O", "count": 1, "place_Å": "1.79 0.76 -1.39", "from_the_nearest_atom_with_the_most_spin_Å": 1.94, "neighbours": "2 Ga at 1.84 Å and 1 Fe at 1.94 Å", "spin_on_each_atom": {"HSE06": 0.078, "DD-PBE0": 0.076, "r²SCAN": 0.096, "PBEsol": 0.113}, "spin_in_its_sphere_in_HSE06": {"s": 0.008, "p": 0.058}, "isotropic_a_MHz": {"HSE06": -16.5, "DD-PBE0": -16.4, "r²SCAN": -18.9, "PBEsol": -17.7}, "core's_part_of_a_in_HSE06_MHz": 2.31, "axial_b_MHz": {"HSE06": 1.75, "DD-PBE0": 1.74, "r²SCAN": 1.98, "PBEsol": 2.13}, "principal_values_in_HSE06_MHz": [-19.7, -16.7, -13.0], "quadrupole_coupling_eQVzz/h_MHz": {"HSE06": 6.39, "DD-PBE0": 6.38, "r²SCAN": 6.09, "PBEsol": 5.92}, "η_in_HSE06": 0.15}, {"nucleus": "⁶⁹Ga", "count": 1, "place_Å": "-0.11 -2.27 -1.75", "from_the_nearest_atom_with_the_most_spin_Å": 3.0, "neighbours": "6 O at 1.92 to 2.06 Å", "spin_on_each_atom": {"HSE06": 0.008, "DD-PBE0": 0.008, "r²SCAN": 0.009, "PBEsol": 0.012}, "spin_in_its_sphere_in_HSE06": {"s": 0.004, "p": 0.005, "d": 0.002}, "isotropic_a_MHz": {"HSE06": 15.8, "DD-PBE0": 15.9, "r²SCAN": 17.7, "PBEsol": 21.7}, "axial_b_MHz": {"HSE06": 1.43, "DD-PBE0": 1.41, "r²SCAN": 1.57, "PBEsol": 1.85}, "principal_values_in_HSE06_MHz": [18.6, 14.4, 14.3], "axis_of_b_in_HSE06": "-0.08 0.98 0.20", "quadrupole_coupling_eQVzz/h_MHz": {"HSE06": 19.2, "DD-PBE0": 19.3, "r²SCAN": 18.2, "PBEsol": 18.3}, "η_in_HSE06": 0.16}, {"nucleus": "¹⁷O", "count": 1, "place_Å": "-2.03 0.76 -2.39", "from_the_nearest_atom_with_the_most_spin_Å": 2.03, "neighbours": "3 Ga at 1.87 to 2.09 Å and 1 Fe at 2.03 Å", "spin_on_each_atom": {"HSE06": 0.05, "DD-PBE0": 0.049, "r²SCAN": 0.059, "PBEsol": 0.065}, "spin_in_its_sphere_in_HSE06": {"s": 0.005, "p": 0.038}, "isotropic_a_MHz": {"HSE06": -10.1, "DD-PBE0": -10.1, "r²SCAN": -11.4, "PBEsol": -10.1}, "core's_part_of_a_in_HSE06_MHz": 1.58, "axial_b_MHz": {"HSE06": -2.37, "DD-PBE0": -2.37, "r²SCAN": -2.55, "PBEsol": -2.49}, "principal_values_in_HSE06_MHz": [-14.9, -8.34, -7.16], "axis_of_b_in_HSE06": "0.94 0.08 0.33", "quadrupole_coupling_eQVzz/h_MHz": {"HSE06": -2.13, "DD-PBE0": -2.13, "r²SCAN": -2.07, "PBEsol": -2.14}, "η_in_HSE06": 0.59}, {"nucleus": "¹⁷O", "count": 1, "place_Å": "0.04 -0.77 -3.15", "from_the_nearest_atom_with_the_most_spin_Å": 2.09, "neighbours": "3 Ga at 1.87 to 2.06 Å and 1 Fe at 2.09 Å", "spin_on_each_atom": {"HSE06": 0.045, "DD-PBE0": 0.044, "r²SCAN": 0.057, "PBEsol": 0.065}, "spin_in_its_sphere_in_HSE06": {"s": 0.004, "p": 0.035}, "isotropic_a_MHz": {"HSE06": -9.56, "DD-PBE0": -9.49, "r²SCAN": -11.4, "PBEsol": -10.9}, "core's_part_of_a_in_HSE06_MHz": 1.43, "axial_b_MHz": {"HSE06": -2.4, "DD-PBE0": -2.38, "r²SCAN": -2.69, "PBEsol": -2.68}, "principal_values_in_HSE06_MHz": [-14.4, -7.64, -6.69], "axis_of_b_in_HSE06": "-0.03 0.81 0.59", "quadrupole_coupling_eQVzz/h_MHz": {"HSE06": -2.38, "DD-PBE0": -2.38, "r²SCAN": -2.27, "PBEsol": -2.33}, "η_in_HSE06": 0.17}], "agreement_between_methods": {"about": "Each is against HSE06. The overlap is 1 − Σ|s − s′|/Σ(|s| + |s′|) over all atoms, and is 1 where their spins are the same. The counts and the mean are over the shells above that have a principal value of 5 MHz or more in HSE06, and the mean is of the changes' sizes, in the principal value whose axis lies nearest to that of HSE06's largest. DD-PBE0 has nearly HSE06's share of exact exchange in this host, so their agreement is little test.", "DD-PBE0": {"overlap_of_the_atoms'_spins": 0.99, "shells_with_the_same_sign_of_a": "7 of 7", "same_strongest_shell": true, "mean_change_in_the_largest_principal_value_percent": 1}, "r²SCAN": {"overlap_of_the_atoms'_spins": 0.95, "shells_with_the_same_sign_of_a": "7 of 7", "same_strongest_shell": false, "mean_change_in_the_largest_principal_value_percent": 12}, "PBEsol": {"overlap_of_the_atoms'_spins": 0.89, "shells_with_the_same_sign_of_a": "7 of 7", "same_strongest_shell": false, "mean_change_in_the_largest_principal_value_percent": 15}}, "host_crystal": {"space_group": "C2/m", "primitive_cell_Å": ["0.0000 3.0398 0.0000", "-1.3888 0.0000 5.6410", "6.1283 -1.5199 0.0022"], "supercell_matrix": [[-2, -2, -1], [-4, 1, 0], [1, -1, -2]], "nearest_image_Å": 12.6}, "run_times": ["a rough start in PBEsol or PBEsol+U, an HSE06 relaxation, and the couplings in HSE06 and then in the three other methods, in VASP (170 atoms): 43,404 s on 32 vCPUs (AMD EPYC).", "a rough start in PBEsol or PBEsol+U and an HSE06 relaxation of the other state, in VASP (170 atoms): 11,075 s on 32 vCPUs (AMD EPYC)."]}